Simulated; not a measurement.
{"formula": "HfNiGa", "space_group": "P-62m", "property": "phonon spectrum", "method": {"name": "harmonic phonons by finite displacements in r²SCAN", "program": "Our DFT code for the forces and phonopy 4.13 for the interpolation, with our own scripts for the force constants and sums", "known_error": "In our tests of r²SCAN, 11 of 136 crystals with a measured structure had an imaginary mode, and in 7 crystals whose lowest mode was at 20i to 73i cm⁻¹, VASP's lay within 9 cm⁻¹ of it."}, "notes": ["The force constants are from frozen waves at 6 distinct wavevectors, on a superlattice that is at least 13 Å across.", "The electrons are smeared by 0.15 eV, which weakens any anomaly that comes from the Fermi surface.", "The zone's boundary is listed only where a wave doubles the cell.", "In a metal an imaginary mode can depend on the functional: in our test on a compound without moments, one of about 70i cm⁻¹ in r²SCAN was a real 75 in PBEsol.", "The k-points can move a metal's low modes far: in our tests a denser mesh raised one by half in one metal, and made a large imaginary one real in another.", "The dispersion's lines are in the reciprocal axes of the conventional cell, and run from Γ up to the wave that doubles the primitive cell. A point with * is interpolated, which is least sure for the lowest branches, and can make a real mode imaginary.", "A negative frequency is an imaginary one.", "The values leave out spin–orbit coupling."], "caution": "Some of these results are doubtful; see the notes after them.", "values": {"has_imaginary_modes": true, "most_imaginary_frequency_cm-1": -52, "most_imaginary_at": "A", "highest_frequency_cm-1": 275, "optical_frequencies_at_gamma_cm-1": [101, 107, 107, 111, 116, 116, 153, 153, 153, 171, 171, 171, 171, 181, 184, 204, 205, 205, 213, 226, 226, 242, 242, 245], "frequencies_at_zone_boundary_cm-1": {"A": [-52, 92, 94, 94, 96, 105, 105, 112, 112, 147, 158, 161, 161, 162, 162, 167, 182, 185, 185, 191, 213, 213, 225, 225, 240, 240, 275], "L": [-36, 38, 73, 84, 103, 110, 113, 122, 125, 137, 139, 141, 158, 162, 168, 171, 178, 198, 207, 208, 209, 212, 218, 219, 236, 239, 272], "M": [72, 77, 80, 82, 95, 108, 109, 112, 128, 141, 142, 156, 163, 173, 174, 177, 182, 183, 185, 199, 209, 220, 230, 231, 241, 244, 245]}, "dispersion_cm-1": {"(ζ, 0, 0)": {"ζ = 0": [0, 0, 0, 101, 107, 107, 111, 116, 116, 153, 153, 153, 171, 171, 171, 171, 181, 184, 204, 205, 205, 213, 226, 226, 242, 242, 245], "ζ = 1/4*": [41, 44, 66, 96, 100, 102, 108, 118, 124, 146, 150, 153, 168, 171, 174, 175, 181, 184, 192, 197, 208, 219, 228, 230, 241, 243, 245], "ζ = 1/2": [72, 77, 80, 82, 95, 108, 109, 112, 128, 141, 142, 156, 163, 173, 174, 177, 182, 183, 185, 199, 209, 220, 230, 231, 241, 244, 245]}, "(ζ, ζ, 0)": {"ζ = 0": [0, 0, 0, 101, 107, 107, 111, 116, 116, 153, 153, 153, 171, 171, 171, 171, 181, 184, 204, 205, 205, 213, 226, 226, 242, 242, 245], "ζ = 1/3*": [80, 81, 81, 88, 88, 96, 119, 119, 121, 141, 148, 148, 158, 175, 175, 180, 180, 182, 182, 199, 213, 222, 222, 237, 242, 242, 245], "ζ = 1/2": [72, 77, 80, 82, 95, 108, 109, 112, 128, 141, 142, 156, 163, 173, 174, 177, 182, 183, 185, 199, 209, 220, 230, 231, 241, 244, 245]}, "(0, 0, ζ)": {"ζ = 0": [0, 0, 0, 101, 107, 107, 111, 116, 116, 153, 153, 153, 171, 171, 171, 171, 181, 184, 204, 205, 205, 213, 226, 226, 242, 242, 245], "ζ = 1/4": [73, 73, 81, 95, 104, 104, 112, 112, 113, 125, 144, 144, 167, 170, 170, 185, 190, 190, 196, 204, 212, 212, 222, 222, 240, 240, 262], "ζ = 1/2": [-52, 92, 94, 94, 96, 105, 105, 112, 112, 147, 158, 161, 161, 162, 162, 167, 182, 185, 185, 191, 213, 213, 225, 225, 240, 240, 275]}}, "density_of_states": {"bin_width_cm-1": 20, "percent_of_modes": [0, 1, 3, 4, 9, 12, 7, 11, 13, 12, 12, 11, 4, 2], "percent_imaginary": 0.6}, "mean_frequency_cm-1": null, "zero_point_energy_meV_per_atom": null, "vibrational_entropy_J_per_K_mol_atoms": null, "isochoric_heat_capacity_J_per_K_mol_atoms": null}, "structure": {"cell": {"a": 6.822, "c": 3.386}, "sites": [["Hf", "3f", 0.4018, 0, 0], ["Ni", "1a", 0, 0, 0], ["Ni", "2d", "1/3", "2/3", 0.5], ["Ga", "3g", 0.7396, 0, 0.5]], "relaxed_in": "r²SCAN", "starting_structure": "a calculated one from the Materials Project"}, "ground_state": {"method": "r²SCAN", "program": "our DFT code", "energy_above_hull_meV_per_atom": 0, "magnetic_order": "none"}, "notes_on_the_results": {"notes": ["The imaginary modes weren't calculated again with more k-points, although too few can make one where the bands are steep.", "There are imaginary modes at 2 of the 6 wavevectors that were calculated. The lowest calculated mode is 52i cm⁻¹ at A. It has 59% of its kinetic energy on Ni and 41% on Hf. Ni moves furthest. So the crystal, as calculated, would distort at 0 K, unless zero-point motion prevents it. Heat can make such a structure stable, which harmonic phonons can't show.", "The sums over the modes don't count as values, since they need every mode to be real. With every imaginary mode, which is 0.6% of all, taken as a real one of the same size, the sums over the zone give a mean frequency of 160 cm⁻¹, a zero-point energy of 29.8 meV per atom, and at 298 K an entropy of 34.2 and a heat capacity of 23.6 J/(K·mol of atoms)."]}, "run_times": {"this_property": ["Our DFT code, r²SCAN single point (9 atoms, 1,024 k-points): 35 s on 4 vCPUs (AMD EPYC).", "Our DFT code, r²SCAN single point, 39 runs: from 43 s (9 atoms, 1,024 k-points) to 5.7 min (36 atoms, 256 k-points) on 16 vCPUs (AMD EPYC), summing to 99 min.", "phonopy, phonon spectrum and thermal properties from given force constants (9 atoms): 2 s on 4 vCPUs (AMD EPYC).", "phonopy, phonon density of states from given force constants (9 atoms): 2 s on 4 vCPUs (AMD EPYC).", "phonopy, phonon dispersion from given force constants (9 atoms): 2 s on 4 vCPUs (AMD EPYC).", "Together these used 27 vCPU-hours."]}}